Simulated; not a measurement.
{"material": "amorphous Hf₄₃Al₃₅Si₂₂ oxide", "family": "amorphous high-κ oxides", "design": {"base": "Hf", "second": "Si", "second_percent": 22, "third": "Al", "third_percent": 35, "fourth": null, "fourth_percent": 0, "nitrogen": 0}, "nominal_atomic_percent": {"Al": 12.39, "Hf": 15.22, "O": 64.6, "Si": 7.79}, "method": "One cell of this glass, which learned potentials quenched from the melt and DFT then relaxed. One cell's values scatter about the glass's. Springs kept the hot anions from pairing. So fast a quench leaves more disorder than a real glass has, and the composition may really crystallise or unmix. VASP then calculated the cells in r²SCAN+rVV10 at one k-point, without spin. A cell counts as relaxed if no force is over 0.15 eV/Å. A learned potential proposes how the ions follow a strain or a field, and directions in which it slides are pinned. That can leave one cell's modulus a fifth too high. The moduli are Voigt's averages, an upper bound. Neighbours are counted within 1.32 times the cation's usual distance to its three nearest anions, and their means are over the cations. The mean bond length averages each kind of bond's median. The formation energy is from the elements' crystals and molecules, whose runs had their own cutoff and k-meshes, with no correction. The electrons' responses are plain r²SCAN's. The spectrum is of independent electrons on a finer mesh, with the empty bands raised by HSE06's shift. Tauc's line is fitted where α is 30,000 to 200,000 per cm, and no gap is given where it ends well below the cells' lowest transitions. The index is at 633 nm, from ε∞ in a finite field, with that spectrum's dispersion.", "check_against_measurements": {"summary": "Against measurements on dense films and bulk glasses of oxides and oxynitrides, this method's mean error, and its root-mean-square error in a change, were: density 1% low and 5% (45 cases); Young's modulus 18% low and 21% (29 cases); index 1% high and 3% (34 cases); dielectric constant κ 3% low and 37% (76 cases); Tauc gap 13% low and 23% (31 cases, and 1 with no value). Over amorphous materials of all sorts, they were 1% high and 2% for 50 bond lengths, and 1% high and 13% for 53 coordination numbers. No formation energy or thermal conductivity was compared.", "properties": {"density": {"bar": "met", "least_change_taken_as_resolved": "12%"}, "Young's modulus": {"bar": "missed, with an error in a change of 21% (23% among films), against a bar of 11% and 64% for predicting no change", "least_change_taken_as_resolved": "26%"}, "refractive index": {"bar": "missed, with an error in a change of 4.1% among films, against a bar of 3.5% and 19% for predicting no change", "least_change_taken_as_resolved": "7%"}, "dielectric constant κ": {"bar": "missed, with an error in a change of 37% (45% among films), against a bar of 15% and 90% for predicting no change", "least_change_taken_as_resolved": "57%"}, "Tauc gap": {"bar": "missed, with an error in a change of 23%, against a bar of 9% and 39% for predicting no change", "least_change_taken_as_resolved": "26%"}, "mean bond length": {"bar": "missed, with an error in a change of 2.7% among films, against a bar of 2% and 22% for predicting no change", "least_change_taken_as_resolved": "4%"}, "mean coordination number": {"bar": "missed, with an error in a change of 13% (15% among films), against a bar of 10% and 69% for predicting no change", "least_change_taken_as_resolved": "17%"}}}, "atoms_in_the_cell": {"Al": 12, "Hf": 15, "O": 64, "Si": 8}, "density_g_per_cm3": 5.908, "youngs_modulus_gpa": 115.293, "mean_coordination": 5.114, "mean_bond_length_angstrom": 1.939, "formation_energy_ev_per_atom": -3.348, "static_dielectric_constant": 12.662, "refractive_index": 1.834, "tauc_gap_ev": 5.884, "bulk_modulus_gpa": 106.083, "shear_modulus_gpa": 43.709, "electronic_dielectric_constant": 3.291, "hse06_gap_between_levels_at_gamma_ev": 5.674, "failures": [], "structure_from_the_learned_potential": {"cubic_cell_side_angstrom": 10.643, "positions_angstrom": {"Al": [[1.222, 2.443, 2.667], [5.407, 5.246, 0.194], [0.833, 8.017, 6.107], [10.586, 4.825, 3.299], [7.215, 5.428, 3.006], [8.147, 3.292, 6.793], [8.219, 4.726, 9.38], [6.667, 9.883, 8.171], [1.378, 1.254, 0.076], [9.645, 1.997, 9.182], [5.304, 3.036, 9.137], [3.383, 8.27, 1.979]], "Hf": [[8.43, 10.383, 5.93], [9.04, 10.594, 0.933], [8.645, 2.173, 3.981], [3.543, 9.526, 5.228], [7.524, 3.01, 1.069], [3.941, 6.41, 4.735], [1.891, 3.552, 8.837], [2.087, 5.724, 1.536], [0.712, 10.117, 3.515], [4.754, 7.574, 8.223], [6.573, 8.48, 0.317], [1.717, 0.686, 7.212], [10.069, 9.468, 8.748], [9.285, 7.673, 3.365], [6.312, 9.306, 3.311]], "O": [[7.357, 7.446, 2.457], [6.841, 8.098, 7.831], [8.508, 6.219, 8.55], [4.218, 8.9, 7.004], [1.294, 4.098, 2.159], [8.46, 9.054, 10.207], [3.754, 0.599, 6.594], [0.652, 4.577, 7.734], [7.182, 9.975, 1.568], [6.673, 4.181, 6.689], [2.872, 7.171, 8.639], [6.5, 4.98, 1.477], [6.004, 5.577, 4.364], [7.49, 3.563, 3.134], [5.014, 8.75, 1.66], [1.623, 5.482, 10.183], [4.626, 0.024, 3.857], [1.022, 9.334, 7.368], [0.73, 0.914, 1.92], [9.353, 4.134, 5.881], [8.782, 4.249, 0.312], [6.436, 4.349, 9.595], [1.754, 10.536, 5.234], [0.359, 7.824, 9.477], [3.816, 3.895, 8.946], [5.719, 1.795, 8.031], [0.987, 4.577, 4.993], [9.758, 0.453, 4.55], [5.393, 2.424, 0.226], [2.041, 2.73, 6.693], [9.934, 9.206, 2.219], [4.885, 2.432, 2.688], [10.309, 3.049, 3.44], [2.492, 7.633, 5.46], [5.085, 6.273, 6.631], [0.103, 10.638, 10.286], [2.47, 9.26, 3.065], [8.367, 1.502, 10.309], [9.211, 8.486, 7.023], [7.936, 8.964, 4.515], [4.944, 8.198, 4.395], [0.004, 8.532, 4.619], [0.443, 2.68, 10.068], [6.283, 10.512, 6.482], [5.306, 2.159, 5.328], [8.285, 10.506, 8.025], [8.088, 1.782, 5.955], [0.491, 6.436, 2.619], [5.433, 6.861, 10.192], [8.963, 5.645, 3.482], [10.464, 1.012, 7.874], [2.408, 7.647, 0.579], [2.739, 2.085, 1.075], [8.746, 3.327, 8.412], [3.94, 4.454, 1.018], [7.727, 6.505, 6.023], [5.599, 9.444, 9.487], [10.589, 6.538, 6.291], [2.294, 1.352, 9.069], [3.445, 6.614, 2.762], [3.477, 4.518, 5.146], [6.893, 0.784, 3.789], [2.258, 2.371, 4.066], [8.608, 1.57, 2.06]], "Si": [[2.275, 3.468, 5.231], [5.258, 1.179, 6.63], [1.743, 7.095, 9.758], [0.017, 4.963, 6.319], [4.172, 2.812, 1.267], [5.399, 1.458, 3.872], [6.412, 5.558, 5.953], [8.182, 7.264, 7.375]]}}, "structure_relaxed_by_dft": {"cubic_cell_side_angstrom": 10.61, "positions_angstrom": {"Al": [[1.251, 2.43, 2.633], [5.384, 5.213, 0.182], [0.822, 7.988, 6.1], [10.57, 4.808, 3.276], [7.19, 5.417, 2.989], [8.1, 3.268, 6.793], [8.223, 4.724, 9.373], [6.616, 9.854, 8.135], [1.378, 1.241, 0.065], [9.616, 1.99, 9.151], [5.302, 3.014, 9.103], [3.376, 8.252, 1.964]], "Hf": [[8.407, 10.343, 5.909], [9.019, 10.577, 0.958], [8.634, 2.197, 3.995], [3.533, 9.506, 5.209], [7.509, 3.008, 1.072], [3.924, 6.397, 4.717], [1.881, 3.554, 8.81], [2.089, 5.722, 1.519], [0.706, 10.093, 3.512], [4.733, 7.562, 8.208], [6.57, 8.439, 0.325], [1.713, 0.668, 7.2], [10.01, 9.433, 8.739], [9.266, 7.637, 3.349], [6.288, 9.297, 3.302]], "O": [[7.341, 7.404, 2.426], [6.813, 8.075, 7.79], [8.482, 6.209, 8.528], [4.193, 8.896, 6.992], [1.342, 4.096, 2.174], [8.44, 9.007, 10.184], [3.738, 0.626, 6.562], [0.615, 4.556, 7.711], [7.164, 9.953, 1.56], [6.634, 4.166, 6.688], [2.84, 7.129, 8.571], [6.467, 4.95, 1.469], [5.976, 5.559, 4.344], [7.456, 3.557, 3.136], [5.008, 8.726, 1.658], [1.617, 5.456, 10.136], [4.615, 0.044, 3.844], [1.022, 9.293, 7.369], [0.713, 0.9, 1.904], [9.304, 4.077, 5.839], [8.785, 4.258, 0.345], [6.445, 4.309, 9.58], [1.736, 10.494, 5.237], [0.331, 7.783, 9.456], [3.819, 3.878, 8.917], [5.729, 1.76, 8.014], [0.981, 4.55, 4.976], [9.731, 0.465, 4.538], [5.37, 2.406, 0.225], [2.029, 2.724, 6.685], [9.91, 9.178, 2.213], [4.869, 2.454, 2.688], [10.298, 3.037, 3.392], [2.474, 7.609, 5.438], [5.065, 6.268, 6.613], [0.091, 0.006, 10.245], [2.468, 9.243, 3.051], [8.341, 1.511, 10.286], [9.187, 8.469, 6.986], [7.913, 8.933, 4.486], [4.93, 8.177, 4.385], [10.609, 8.512, 4.614], [0.443, 2.674, 10.039], [6.251, 10.464, 6.429], [5.301, 2.182, 5.314], [8.237, 10.473, 8.009], [8.049, 1.763, 5.958], [0.488, 6.43, 2.605], [5.423, 6.825, 10.158], [8.941, 5.613, 3.47], [10.424, 1.018, 7.834], [2.413, 7.641, 0.549], [2.718, 2.068, 1.097], [8.726, 3.326, 8.397], [3.914, 4.44, 1.009], [7.706, 6.474, 5.994], [5.566, 9.391, 9.455], [10.526, 6.509, 6.247], [2.298, 1.336, 9.057], [3.444, 6.605, 2.739], [3.474, 4.497, 5.128], [6.886, 0.795, 3.783], [2.254, 2.336, 4.059], [8.59, 1.571, 2.079]], "Si": [[2.272, 3.445, 5.217], [5.251, 1.18, 6.599], [1.728, 7.072, 9.709], [10.603, 4.932, 6.287], [4.154, 2.804, 1.266], [5.393, 1.477, 3.862], [6.379, 5.538, 5.932], [8.158, 7.245, 7.342]]}}, "run_times": ["melt and quench on the learned potential PET-MAD-S 1.6 (with VASP's single points, to correct its pressure), 6 runs (96 to 99 atoms): 6,956 to 7,451 s each on 4 vCPUs (AMD EPYC).", "r²SCAN+rVV10 relaxation in VASP, 6 runs (96 to 99 atoms): 403 to 1,007 s each on 16 vCPUs (AMD EPYC).", "r²SCAN response to a field in VASP, 4 runs (96 to 99 atoms): 1,244 to 1,739 s each on 16 vCPUs (AMD EPYC).", "r²SCAN+rVV10 force constants in VASP, 4 runs (96 to 99 atoms): 448 to 1,195 s each on 16 vCPUs (AMD EPYC).", "r²SCAN+rVV10 elastic constants in VASP, 6 runs (96 to 99 atoms): 607 to 1,460 s each on 16 vCPUs (AMD EPYC, Intel Xeon).", "HSE06 levels in VASP, 4 runs (96 to 99 atoms): 187 to 217 s each on 16 vCPUs (AMD EPYC).", "r²SCAN optical spectrum in VASP, 4 runs (96 to 99 atoms): 655 to 872 s each on 16 vCPUs (AMD EPYC)."]}